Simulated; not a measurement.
{"formula": "Ra2NiTaO6", "space_group": "Fm-3m", "property": "magnetic ground state among collinear orders", "method": {"name": "r²SCAN+U (U = 2.4 eV on Ni)", "program": "dft", "known_error": "On oxides and halides with a U in our tests, it told rightly whether a magnet has a net moment or is an antiferromagnet in 158 of 184, missed measured ordered moments by 0.3 μB on average, and gave an order to 10 of 11 that really have none."}, "notes": ["The moments are spins alone, and a site's is that within a sphere whose radius is about 0.4 of its atom's shortest bond.", "The values with spin–orbit coupling rest on a further run, with no atom moved and the spins started along c. All the others leave it out.", "The polarisation is averaged over about 0.1 eV.", "Nearly all the compounds of Ra from which the hull is built are copies of like elements' compounds, so a missing competing phase is likelier than usual."], "caution": "Some of these results are doubtful; see the notes after them.", "values": {"magnetic_order": "ferromagnetic", "kind_of_order_is_decided_in_this_method": true, "net_moment_μB_per_formula_unit": 1.0, "magnetisation_T": 0.084, "site_moments_μB": {"Ni": 1.56, "Ta": 0.03, "O": -0.1}, "spin_polarisation_at_fermi_level_percent": 100, "whole_band_gap_of_the_insulating_spin_eV": 3.45, "with_spin_orbit": {"sizes_of_spin_moments_μB": {"Ni": 1.56}, "net_spin_moment_μB_per_formula_unit": 1.04}, "without_it_on_the_same_k_points": {"sizes_of_spin_moments_μB": {"Ni": 1.55}, "net_spin_moment_μB_per_formula_unit": 1.0}, "list_of_orders": [{"order": "parallel spins", "energy_meV_per_magnetic_atom": 0}, {"order": "spins opposed in 2/3 of the Ni–Ni pairs at 5.81 Å", "energy_meV_per_magnetic_atom": 10.2}, {"order": "spins opposed in 1/4 of the Ni–Ni pairs at 5.81 Å", "energy_meV_per_magnetic_atom": 66}, {"order": "spins opposed in half of the Ni–Ni pairs at 5.81 Å", "energy_meV_per_magnetic_atom": 187}]}, "structure": {"cell": {"a": 8.214}, "sites": [["Ra", "8c", 0.25, 0.25, 0.25], ["Ni", "4a", 0, 0, 0], ["Ta", "4b", 0.5, 0.5, 0.5], ["O", "24e", 0.2564, 0, 0]], "relaxed_in": "r²SCAN+U (U = 2.4 eV on Ni)", "starting_structure": "a guess, made by putting other elements into a known structure and scaling its cell"}, "ground_state": {"method": "r²SCAN+U", "program": "dft", "energy_above_hull_meV_per_atom": 90}, "notes_on_the_results": {"notes": ["By their coarse meshes of k-points, the list's energies can be several meV off.", "This is the lowest state found from nine collinear starts. The list's distances and energies, per Ni, are from rougher runs with fewer k-points, on the structure relaxed from parallel spins. With the full k-points, and relaxed only where that promised a gain, the best other state lies 10.6 meV per Ni higher. The list leaves out the state without moments, which lies at +1250.", "The electrons with a U may settle in several states, and this is the lowest that a search found in this cell.", "It is a half-metal, with its gap in the minority spin.", "The crystal comes out as a metal with its U, which suits insulators: a U favours moments, and an order of charges or orbitals that would open a gap can be missed."]}}